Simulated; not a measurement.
{"formula": "CuZn2(AsO4)2", "space_group": "P-1", "property": "lattice thermal conductivity", "of": {"temperature_K": 600}, "method": {"name": "the phonons' Boltzmann equation with three-phonon, four-phonon and isotope scattering but none by spins, and wave-like tunnelling between branches, on forces from r²SCAN", "program": "The DFT code, phono3py 4.13 and FourPhonon 1.3, with our own scripts for the force constants", "known_error": "In our test of r²SCAN near 300 K on 7 crystals with such strongly damped phonons, it was typically a factor of 1.4 from the measured value, and mostly too low. None of those was a metal or a magnet, or held hydrogen."}, "notes": ["The conductivity is a mean over directions, for the perfect lattice as it is at 0 K, whether or not that survives to this temperature.", "The force constants were fitted to the forces in 70 randomly displaced supercells, with Born charges found by perturbation theory with PBEsol+U, on the crystal as relaxed in that, with a U of 7 eV on Cu.", "The forces are those of the antiferromagnetic state that was calculated, at 0 K. Heat that the spins carry is left out, and so is their scattering of phonons. That scattering would lower the lattice's part, above all where the spins are disordered. In our test at 300 K, MnF₂, MnO and MnTe, and NiO and Fe₂O₃ with a U, came out at 0.7 to 1.4 times their measured conductivities, but Cr₂O₃ at 3.4 times.", "The strongest bonds set the cubic forces' share, which says little of a loosely held atom.", "The carriers' medians are weighted by the heat that each mode carries, and that of the free path needn't be the product of the other two. These medians follow whichever modes still carry the heat, so more scattering can raise them.", "Branches are counted from the lowest at each wavevector.", "The phonons' mesh has 693 wavevectors, and a listed mode's share of the heat is that of all its equivalent wavevectors together. The modes nearest Γ also stand for the longer waves that the mesh misses, so their shares, and those of the lowest frequencies, depend on the mesh. The four-phonon rates are sampled at random, so the lifetime and share of a mode that is scattered mostly that way can be far off.", "Tunnelling between branches is in the conductivity, and is left out of the shares of the heat and of the medians.", "The grains' walls are taken to scatter every phonon. The values by axis within one grain have the bulk crystal's tunnelling.", "An element's sites are numbered in the order in which the structure lists them.", "The heat capacity and the diffusivity too are the vibrations' alone.", "Wavevectors q are in the reciprocal axes of the conventional cell.", "The remaining notes are on the crystal's structure and ground state.", "r²SCAN can choose the wrong magnetic order, or give one to a crystal that really has none."], "caution": "Some of these results are doubtful; see the notes after them.", "structure": {"cell": {"a": 5.072, "b": 5.303, "c": 6.69, "alpha": 69.7, "beta": 86.91, "gamma": 67.95}, "sites": [["Cu", "1a", 0, 0, 0], ["Zn", "2i", 0.2707, 0.2364, 0.3132], ["As", "2i", 0.3639, 0.3602, 0.7752], ["O", "2i", 0.1319, 0.6985, 0.6521], ["O", "2i", 0.2329, 0.2073, 0.0068], ["O", "2i", 0.3164, 0.6284, 0.1666], ["O", "2i", 0.4096, 0.1543, 0.6215]], "relaxed_in": "r²SCAN", "starting_structure": "a measured one from the Crystallography Open Database"}, "values": {"conductivity_W_per_m_K": 2.9, "conductivity_by_axis_W_per_m_K": {"a": 3.7, "b": 3.0, "c": 2.3}, "principal_conductivities_W_per_m_K": [1.9, 3.0, 3.9], "isotopically_pure_conductivity_W_per_m_K": 2.9, "conductivity_in_100_nm_grains_W_per_m_K": 2.4, "conductivity_by_axis_within_one_100_nm_grain_W_per_m_K": {"a": 3.0, "b": 2.4, "c": 2.0}, "frequency_below_which_heat_is_carried_in_100_nm_grains_cm-1": {"50%": 69, "90%": 202}, "percent_of_heat_by_the_lowest_three_branches_in_100_nm_grains": 71, "lattice_thermal_diffusivity_mm2_per_s": 0.93, "isochoric_heat_capacity_MJ_per_m3_K": 3.15, "heat_carriers": {"median_free_path_nm": 15, "median_speed_km_per_s": 2.7, "median_lifetime_ps": 4.8, "percent_of_heat_capacity_that_carries_half_the_heat": 0.75}, "frequency_below_which_heat_is_carried_cm-1": {"50%": 58, "90%": 170}, "percent_of_heat_by_frequency_cm-1": {"0 to 50": 42, "50 to 100": 35, "100 to 150": 10, "150 to 200": 4, "200 to 250": 2, "250 to 300": 1, "over 300": 4}, "percent_of_heat_by_branch": {"1": 26, "2": 28, "3": 23, "4": 3, "5": 2, "6": 2, "7 to 39": 15}, "modes_that_carry_the_most_heat": [{"branch": 3, "at": "q = (1/11, 0, 0)", "equivalent_wavevectors": 2, "frequency_cm-1": 42, "speed_km_per_s": 6.5, "lifetime_ps": 14, "percent_of_heat": 2.9}, {"branch": 2, "at": "q = (1/11, 0, 0)", "equivalent_wavevectors": 2, "frequency_cm-1": 20, "speed_km_per_s": 3.2, "lifetime_ps": 46, "percent_of_heat": 2.3}, {"branch": 2, "at": "q = (0, 1/9, 0)", "equivalent_wavevectors": 2, "frequency_cm-1": 26, "speed_km_per_s": 3.4, "lifetime_ps": 32, "percent_of_heat": 2.1}, {"branch": 3, "at": "q = (1/11, 1/9, 0)", "equivalent_wavevectors": 2, "frequency_cm-1": 44, "speed_km_per_s": 5.4, "lifetime_ps": 13, "percent_of_heat": 2.1}, {"branch": 1, "at": "q = (1/11, 0, 0)", "equivalent_wavevectors": 2, "frequency_cm-1": 16, "speed_km_per_s": 2.7, "lifetime_ps": 57, "percent_of_heat": 2.0}, {"branch": 1, "at": "q = (0, 1/9, 0)", "equivalent_wavevectors": 2, "frequency_cm-1": 21, "speed_km_per_s": 2.8, "lifetime_ps": 42, "percent_of_heat": 1.9}, {"branch": 3, "at": "q = (0, 1/9, 0)", "equivalent_wavevectors": 2, "frequency_cm-1": 41, "speed_km_per_s": 5.3, "lifetime_ps": 12, "percent_of_heat": 1.9}, {"branch": 2, "at": "q = (1/11, 1/9, 0)", "equivalent_wavevectors": 2, "frequency_cm-1": 22, "speed_km_per_s": 2.7, "lifetime_ps": 39, "percent_of_heat": 1.7}], "heat_capacity_weighted_anharmonic_linewidth_percent_of_frequency": 4.5, "cubic_forces_at_classical_thermal_displacements_percent_of_harmonic": 23, "four_phonon_percent_of_heat_carrying_phonons_scattering": 15, "tunnelling_percent_of_conductivity": 16}, "ground_state": {"method": "r²SCAN", "program": "dft", "energy_above_hull_meV_per_atom": 0, "magnetic_order": "antiferromagnetic"}, "notes_on_the_results": {"notes": ["The direction of the lowest principal value lies 17° from the normal to a and b.", "The conductivity would be 16% higher without four-phonon scattering, and unchanged in the relaxation-time approximation.", "Our own correction for the longest sound waves, which phono3py's mesh samples poorly, gives 12% of the conductivity.", "Tunnelling isn't calculated again for the mean values without four-phonon scattering, with one isotope of each element and in grains, but is held at 0.47 W/(m K).", "By the fitted force constants, the lowest optical mode at Γ is 97 cm⁻¹, moving the atoms mostly along b, with 40% of its kinetic energy on Zn, 36% on O (16% on O4 and 16% on O1) and 24% on As; and the lowest mode of the waves that double the cell, at q = (0, 0, 1/2), is 49 cm⁻¹, with 34% of its kinetic energy on Zn, 29% on As, 22% on O and 16% on Cu.", "At 600 K its phonons are strongly damped. Heat then also shifts their frequencies, which is left out, and can change the value by a third or more.", "A separate calculation of its harmonic spectrum, by frozen waves, found no imaginary mode at its own wavevectors.", "The remaining notes are on the crystal's structure and ground state.", "Without a U, the gap in r²SCAN of a compound with moments on an open d shell can be several times too narrow."]}, "run_times": {"this_property": ["Drawing of randomly displaced supercells: 2 s on 4 vCPUs (AMD EPYC).", "r²SCAN single point, 74 runs (spin-polarised): from 23 s (78 atoms, 2×2×2 k-mesh) to 2.2 min (130 atoms, 12 k-points) on 16 vCPUs (AMD EPYC), summing to 74 min.", "PBEsol+U single point, 3 runs (26 atoms, spin-polarised): from 7 s (36 k-points) to 25 s (144 k-points) on 16 vCPUs (AMD EPYC), summing to 43 s.", "PBEsol+U search for the lowest filling of the orbitals (26 atoms, 12 k-points, spin-polarised, light settings): 19 s on 4 vCPUs (AMD EPYC).", "PBEsol+U relaxation (26 atoms, 36 k-points, spin-polarised, 6 steps): 11 s on 16 vCPUs (AMD EPYC).", "PBEsol+U single point with band energies, 3 runs (26 atoms, 144 k-points, spin-polarised): from 22 s (bands at 15 k-points) to 31 s (bands at 129 k-points) on 16 vCPUs (AMD EPYC), summing to 80 s.", "PBEsol+U DFPT permittivity and Born charges with their ground state (26 atoms, 60 k-points, 240-point k-mesh for the field's response in a reduced basis, spin-polarised): 7.9 min on 32 vCPUs (AMD EPYC).", "phono3py and FourPhonon, phonon Boltzmann transport with three-phonon scattering and randomly sampled four-phonon processes, after a fit of force constants to given forces (13 atoms, 693 three-phonon q-points): 9.6 min on 16 vCPUs (Intel Xeon).", "Together these used 27 vCPU-hours."]}}